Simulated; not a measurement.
{"material": "TiAl(101) on NiGe(111) (MnP structure)", "family": "metal films on ceramics with which they would react", "design": {"metal": "TiAl(101)", "substrate": "NiGe(111)"}, "interface": "TiAl(101) on NiGe(111) (MnP structure)", "metal_structure": "L1₀", "model": "A clean film on a clean face, at 0 K. It is strained to a common cell with at least six of its atoms to a layer, and never to a smaller one or a multiple of that, even where the two lattices match, so it usually meets the face at many different sites. The work of adhesion is the work to part them, or twice the metal's surface energy if that is less. The contact angle follows from it by the Young–Dupré equation.", "method": "r²SCAN+rVV10 with PAW at 450 eV, in the DFT code. The learned potential PET-MAD searched for the face's reconstruction and the film's placing, and DFT relaxed the lowest that it found, with the ceramic's lower half held and the film's outer layers rigid. There is no dipole correction. Each material's crystal and surface energy, and an insulator's band edges, were calculated once beforehand, and aren't among this design's timed runs.", "check_against_measurements": {"summary": "This method failed its check. On 45 pairs that would react, changes in the work of adhesion were 1.3 J/m² from those of liquid drops, mostly read at second hand, where 0.45 was allowed and predicting none gives 0.94. Under half of the large changes had the right sign. The drops' works were divided by 0.78, for temperature. A real drop lies on the products of its reaction, while this film lies on the unreacted crystal. The angle was not scored, and the height and any barrier are unchecked.", "properties": {}}, "warnings": ["The film is perfectly ordered, and none of its elements is let gather at a face. Its contact angle is only formal."], "work_of_adhesion_J_per_m2": 3.16, "work_to_part_J_per_m2": 3.16, "work_to_part_before_sides_relax_J_per_m2": 3.59, "work_to_part_by_PET_MAD_J_per_m2": 2.72, "contact_angle_degrees": 57, "metal_surface_energy_J_per_m2": 2.05, "ceramic_surface_energy_mean_of_both_faces_J_per_m2": 1.65, "first_layer_above_highest_ceramic_atom_angstrom": 2.02, "first_layer_to_nearest_ceramic_atom": {"Al–Ge": {"least_angstrom": 2.54, "mean_angstrom": 2.68}, "Al–Ni": {"least_angstrom": 2.47, "mean_angstrom": 2.85}, "Ti–Ge": {"least_angstrom": 2.52, "mean_angstrom": 2.59}, "Ti–Ni": {"least_angstrom": 2.54, "mean_angstrom": 2.89}}, "in_the_top_angstrom_of_a_cell_of_the_bare_face": "3 Ge", "area_angstrom2": 122.4, "film_principal_strains": [0.0539, -0.0678], "angle_as_laid_between_film_shortest_in_plane_bond_and_face_shortest_repeat_degrees": 87.5, "k_mesh": [3, 2, 1], "crystals": ["NiGe is indexed in Pnma, with a = 5.301 Å, b = 3.433 Å, c = 5.782 Å, as DFT relaxed it. It started from the Crystallography Open Database's entry 9008935, which PET-MAD relaxed first.", "TiAl is indexed in P4/mmm, with a = 2.806 Å, c = 4.057 Å, as DFT relaxed it. It started from the Materials Project's entry mp-1953, which PET-MAD relaxed first."], "structure_relaxed_by_PET_MAD": {"cell_angstrom": [[4.449, 6.46, 0.0], [-14.497, 6.46, 0.0], [0.0, 0.0, 28.79]], "elements": ["Ge", "Ge", "Ge", "Ni", "Ni", "Ni", "Ge", "Ge", "Ge", "Ge", "Ge", "Ge", "Ni", "Ni", "Ni", "Ge", "Ge", "Ge", "Ni", "Ni", "Ni", "Ni", "Ni", "Ni", "Ge", "Ge", "Ge", "Ni", "Ni", "Ni", "Ge", "Ge", "Ge", "Ge", "Ge", "Ge", "Ni", "Ni", "Ni", "Ge", "Ge", "Ge", "Ni", "Ni", "Ni", "Ni", "Ni", "Ni", "Ge", "Ge", "Ge", "Ni", "Ni", "Ni", "Ge", "Ge", "Ge", "Ge", "Ge", "Ge", "Ni", "Ni", "Ni", "Ge", "Ge", "Ge", "Ni", "Ni", "Ni", "Ni", "Ni", "Ni", "Ge", "Ge", "Ge", "Ni", "Ni", "Ni", "Ge", "Ge", "Ge", "Ge", "Ge", "Ge", "Ni", "Ni", "Ni", "Ge", "Ge", "Ge", "Ni", "Ni", "Ni", "Ni", "Ni", "Ni", "Ti", "Ti", "Ti", "Ti", "Ti", "Ti", "Ti", "Ti", "Ti", "Al", "Al", "Al", "Al", "Al", "Al", "Al", "Al", "Al", "Ti", "Ti", "Ti", "Ti", "Ti", "Ti", "Ti", "Ti", "Ti", "Al", "Al", "Al", "Al", "Al", "Al", "Al", "Al", "Al", "Ti", "Ti", "Ti", "Ti", "Ti", "Ti", "Ti", "Ti", "Ti", "Al", "Al", "Al", "Al", "Al", "Al", "Al", "Al", "Al", "Ti", "Ti", "Ti", "Ti", "Ti", "Ti", "Ti", "Ti", "Ti", "Al", "Al", "Al", "Al", "Al", "Al", "Al", "Al", "Al"], "positions_angstrom": [[-7.683, 9.446, 5.5], [0.499, 2.986, 5.5], [-5.816, 2.986, 5.5], [-9.354, 11.095, 5.874], [-1.172, 4.635, 5.874], [-7.488, 4.635, 5.874], [-12.302, 6.414, 5.765], [0.329, 6.414, 5.765], [-5.986, 6.414, 5.765], [-9.678, 5.435, 5.924], [2.953, 5.435, 5.924], [-3.363, 5.435, 5.924], [-8.245, 7.219, 6.163], [-0.063, 0.759, 6.163], [-1.93, 7.219, 6.163], [-3.852, 8.741, 6.201], [-10.167, 8.741, 6.201], [-1.985, 2.28, 6.201], [-6.076, 8.438, 6.999], [-12.392, 8.438, 6.999], [-4.21, 1.978, 6.999], [-7.027, 11.04, 7.229], [1.155, 4.58, 7.229], [-5.161, 4.58, 7.229], [-9.321, 10.704, 8.124], [-1.139, 4.244, 8.124], [-7.454, 4.244, 8.124], [-9.28, 5.814, 8.326], [3.351, 5.814, 8.326], [-2.964, 5.814, 8.326], [-7.847, 7.64, 8.425], [0.335, 1.18, 8.425], [-1.531, 7.64, 8.425], [-5.253, 6.604, 8.519], [-11.569, 6.604, 8.519], [1.062, 6.604, 8.519], [-3.834, 8.442, 8.674], [-10.15, 8.442, 8.674], [-1.968, 1.981, 8.674], [-5.641, 9.999, 8.74], [-11.957, 9.999, 8.74], [-3.775, 3.539, 8.74], [-7.908, 9.653, 9.642], [0.274, 3.192, 9.642], [-6.042, 3.192, 9.642], [-8.889, 12.265, 9.914], [-0.708, 5.805, 9.914], [-7.023, 5.805, 9.914], [-9.266, 5.455, 10.646], [3.378, 5.45, 10.67], [-2.893, 5.493, 10.721], [-4.777, 6.904, 10.818], [-11.129, 6.887, 10.809], [1.49, 6.883, 10.82], [-3.401, 8.816, 10.946], [-9.696, 8.779, 10.952], [-1.576, 2.325, 10.946], [-6.881, 7.773, 11.516], [-13.226, 7.792, 11.487], [-0.666, 7.782, 11.467], [-5.733, 9.743, 11.026], [-12.01, 9.713, 11.06], [-3.828, 3.243, 11.064], [-7.797, 11.058, 11.58], [0.474, 4.597, 11.56], [-5.808, 4.68, 11.56], [-8.011, 4.286, 12.259], [-10.041, 10.64, 12.368], [-1.718, 4.184, 12.319], [-2.647, 7.211, 12.537], [-8.868, 7.056, 12.364], [-0.735, 0.666, 12.336], [-4.75, 6.724, 14.318], [-11.544, 6.605, 14.27], [0.881, 6.438, 14.286], [-6.986, 7.552, 14.152], [-13.532, 7.984, 14.092], [-0.944, 7.852, 14.317], [-6.14, 9.775, 14.192], [-12.007, 9.949, 14.135], [-4.14, 3.384, 14.188], [-9.099, 8.737, 14.119], [-1.227, 2.368, 14.084], [-2.869, 9.177, 14.061], [-8.144, 10.927, 14.03], [0.211, 4.189, 14.094], [-6.222, 4.84, 14.218], [-10.064, 12.25, 14.152], [-1.858, 5.635, 14.193], [-8.476, 5.589, 14.208], [-10.391, 5.196, 12.806], [2.232, 5.332, 12.835], [-3.989, 5.162, 12.824], [-4.846, 8.466, 12.844], [-11.061, 8.294, 12.88], [-3.12, 1.741, 12.928], [-3.006, 1.781, 16.153], [-3.101, 4.597, 16.339], [-7.874, 3.866, 16.411], [-3.115, 7.438, 16.248], [-7.907, 6.694, 16.43], [-12.745, 5.995, 16.403], [-7.97, 9.52, 16.354], [-12.735, 8.864, 16.375], [-12.747, 11.696, 16.351], [-0.691, 6.435, 16.46], [-5.433, 2.867, 16.383], [-5.579, 8.452, 16.419], [-5.518, 5.656, 16.511], [-10.251, 5.034, 16.393], [-10.379, 10.594, 16.391], [-10.295, 7.818, 16.462], [-15.06, 7.261, 16.32], [-0.617, 3.636, 16.397], [-1.617, 7.869, 18.665], [-6.221, 4.254, 18.694], [-6.442, 10.002, 18.675], [-6.353, 7.135, 18.703], [-11.057, 6.406, 18.698], [-11.251, 12.172, 18.647], [-11.179, 9.294, 18.682], [-1.371, 2.149, 18.625], [-1.498, 5.022, 18.656], [0.833, 6.806, 18.64], [-3.786, 3.187, 18.629], [-4.042, 8.891, 18.672], [-3.911, 6.079, 18.653], [-8.638, 5.324, 18.688], [-8.862, 11.044, 18.677], [-8.754, 8.212, 18.686], [-13.459, 7.505, 18.671], [-13.574, 10.387, 18.66], [-0.04, 8.192, 20.982], [-4.617, 4.603, 20.982], [-4.873, 10.346, 20.982], [-4.745, 7.474, 20.982], [-9.45, 6.756, 20.982], [-9.705, 12.499, 20.982], [-9.578, 9.628, 20.982], [-14.282, 8.91, 20.982], [0.087, 5.321, 20.982], [2.376, 7.115, 20.982], [-2.201, 3.526, 20.982], [-2.457, 9.269, 20.982], [-2.329, 6.398, 20.982], [-7.034, 5.68, 20.982], [-7.289, 11.422, 20.982], [-7.161, 8.551, 20.982], [-11.866, 7.833, 20.982], [-11.994, 10.704, 20.982], [-2.967, 1.964, 23.29], [-3.095, 4.835, 23.29], [-7.799, 4.118, 23.29], [-3.222, 7.706, 23.29], [-7.927, 6.989, 23.29], [-12.632, 6.271, 23.29], [-8.055, 9.86, 23.29], [-12.76, 9.142, 23.29], [-12.887, 12.013, 23.29], [-0.806, 6.63, 23.29], [-5.383, 3.041, 23.29], [-5.639, 8.783, 23.29], [-5.511, 5.912, 23.29], [-10.216, 5.194, 23.29], [-10.471, 10.937, 23.29], [-10.343, 8.065, 23.29], [-15.048, 7.348, 23.29], [-0.678, 3.759, 23.29]]}, "structure_relaxed_by_DFT": {"cell_angstrom": [[4.449, 6.46, 0.0], [-14.497, 6.46, 0.0], [0.0, 0.0, 28.79]], "elements": ["Ge", "Ge", "Ge", "Ni", "Ni", "Ni", "Ge", "Ge", "Ge", "Ge", "Ge", "Ge", "Ni", "Ni", "Ni", "Ge", "Ge", "Ge", "Ni", "Ni", "Ni", "Ni", "Ni", "Ni", "Ge", "Ge", "Ge", "Ni", "Ni", "Ni", "Ge", "Ge", "Ge", "Ge", "Ge", "Ge", "Ni", "Ni", "Ni", "Ge", "Ge", "Ge", "Ni", "Ni", "Ni", "Ni", "Ni", "Ni", "Ge", "Ge", "Ge", "Ni", "Ni", "Ni", "Ge", "Ge", "Ge", "Ge", "Ge", "Ge", "Ni", "Ni", "Ni", "Ge", "Ge", "Ge", "Ni", "Ni", "Ni", "Ni", "Ni", "Ni", "Ge", "Ge", "Ge", "Ni", "Ni", "Ni", "Ge", "Ge", "Ge", "Ge", "Ge", "Ge", "Ni", "Ni", "Ni", "Ge", "Ge", "Ge", "Ni", "Ni", "Ni", "Ni", "Ni", "Ni", "Ti", "Ti", "Ti", "Ti", "Ti", "Ti", "Ti", "Ti", "Ti", "Al", "Al", "Al", "Al", "Al", "Al", "Al", "Al", "Al", "Ti", "Ti", "Ti", "Ti", "Ti", "Ti", "Ti", "Ti", "Ti", "Al", "Al", "Al", "Al", "Al", "Al", "Al", "Al", "Al", "Ti", "Ti", "Ti", "Ti", "Ti", "Ti", "Ti", "Ti", "Ti", "Al", "Al", "Al", "Al", "Al", "Al", "Al", "Al", "Al", "Ti", "Ti", "Ti", "Ti", "Ti", "Ti", "Ti", "Ti", "Ti", "Al", "Al", "Al", "Al", "Al", "Al", "Al", "Al", "Al"], "positions_angstrom": [[-7.683, 9.446, 5.5], [0.499, 2.986, 5.5], [-5.816, 2.986, 5.5], [-9.354, 11.095, 5.874], [-1.172, 4.635, 5.874], [-7.488, 4.635, 5.874], [-12.302, 6.414, 5.765], [0.329, 6.414, 5.765], [-5.986, 6.414, 5.765], [-9.678, 5.435, 5.924], [2.953, 5.435, 5.924], [-3.363, 5.435, 5.924], [-8.245, 7.219, 6.163], [-0.063, 0.759, 6.163], [-1.93, 7.219, 6.163], [-3.852, 8.741, 6.201], [-10.167, 8.741, 6.201], [-1.985, 2.28, 6.201], [-6.076, 8.438, 6.999], [-12.392, 8.438, 6.999], [-4.21, 1.978, 6.999], [-7.027, 11.04, 7.229], [1.155, 4.58, 7.229], [-5.161, 4.58, 7.229], [-9.321, 10.704, 8.124], [-1.139, 4.244, 8.124], [-7.454, 4.244, 8.124], [-9.28, 5.814, 8.326], [3.351, 5.814, 8.326], [-2.964, 5.814, 8.326], [-7.847, 7.64, 8.425], [0.335, 1.18, 8.425], [-1.531, 7.64, 8.425], [-5.253, 6.604, 8.519], [-11.569, 6.604, 8.519], [1.062, 6.604, 8.519], [-3.834, 8.442, 8.674], [-10.15, 8.442, 8.674], [-1.968, 1.981, 8.674], [-5.641, 9.999, 8.74], [-11.957, 9.999, 8.74], [-3.775, 3.539, 8.74], [-7.908, 9.653, 9.642], [0.274, 3.192, 9.642], [-6.042, 3.192, 9.642], [-8.889, 12.265, 9.914], [-0.708, 5.805, 9.914], [-7.023, 5.805, 9.914], [-9.275, 5.469, 10.64], [3.38, 5.428, 10.656], [-2.888, 5.476, 10.703], [-4.752, 6.885, 10.797], [-11.127, 6.912, 10.807], [1.497, 6.867, 10.825], [-3.396, 8.81, 10.942], [-9.662, 8.761, 10.954], [-1.571, 2.311, 10.946], [-6.856, 7.774, 11.5], [-13.229, 7.788, 11.49], [-0.675, 7.793, 11.404], [-5.715, 9.749, 11.038], [-12.0, 9.691, 11.055], [-3.826, 3.243, 11.047], [-7.777, 11.071, 11.575], [0.485, 4.596, 11.539], [-5.808, 4.676, 11.549], [-8.016, 4.289, 12.25], [-10.011, 10.636, 12.342], [-1.702, 4.187, 12.29], [-2.616, 7.194, 12.524], [-8.822, 7.046, 12.372], [-0.734, 0.643, 12.318], [-4.723, 6.686, 14.314], [-11.548, 6.62, 14.245], [0.954, 6.46, 14.245], [-6.949, 7.589, 14.169], [-13.547, 7.981, 14.114], [-0.915, 7.841, 14.314], [-6.018, 9.808, 14.181], [-12.024, 9.943, 14.12], [-4.117, 3.382, 14.168], [-9.063, 8.747, 14.108], [-1.221, 2.388, 14.033], [-2.852, 9.156, 14.031], [-8.079, 10.916, 14.027], [0.222, 4.205, 14.082], [-6.209, 4.822, 14.182], [-10.027, 12.232, 14.123], [-1.848, 5.624, 14.182], [-8.45, 5.598, 14.204], [-10.38, 5.233, 12.775], [2.249, 5.285, 12.79], [-3.98, 5.155, 12.789], [-4.813, 8.419, 12.825], [-11.028, 8.324, 12.88], [-3.114, 1.774, 12.879], [-3.006, 1.796, 16.08], [-3.091, 4.618, 16.298], [-7.922, 3.841, 16.349], [-3.081, 7.437, 16.194], [-7.914, 6.704, 16.426], [-12.754, 5.997, 16.37], [-7.942, 9.53, 16.334], [-12.733, 8.864, 16.356], [-12.717, 11.701, 16.306], [-0.672, 6.418, 16.405], [-5.437, 2.882, 16.34], [-5.574, 8.389, 16.374], [-5.538, 5.638, 16.478], [-10.262, 5.066, 16.325], [-10.355, 10.588, 16.351], [-10.284, 7.841, 16.425], [-15.053, 7.294, 16.248], [-0.608, 3.655, 16.347], [-1.621, 7.84, 18.63], [-6.236, 4.22, 18.642], [-6.434, 9.984, 18.624], [-6.376, 7.101, 18.683], [-11.051, 6.407, 18.646], [-11.244, 12.156, 18.602], [-11.181, 9.275, 18.654], [-1.364, 2.146, 18.56], [-1.5, 5.007, 18.62], [0.837, 6.793, 18.584], [-3.794, 3.172, 18.572], [-4.048, 8.859, 18.608], [-3.923, 6.062, 18.594], [-8.642, 5.299, 18.638], [-8.859, 11.022, 18.635], [-8.758, 8.205, 18.64], [-13.466, 7.489, 18.626], [-13.576, 10.38, 18.607], [-0.055, 8.185, 20.922], [-4.632, 4.596, 20.922], [-4.887, 10.338, 20.922], [-4.759, 7.467, 20.922], [-9.464, 6.749, 20.922], [-9.72, 12.492, 20.922], [-9.592, 9.621, 20.922], [-14.296, 8.903, 20.922], [0.073, 5.314, 20.922], [2.362, 7.108, 20.922], [-2.215, 3.519, 20.922], [-2.471, 9.262, 20.922], [-2.343, 6.39, 20.922], [-7.048, 5.673, 20.922], [-7.303, 11.415, 20.922], [-7.176, 8.544, 20.922], [-11.88, 7.826, 20.922], [-12.008, 10.697, 20.922], [-2.981, 1.957, 23.23], [-3.109, 4.828, 23.23], [-7.814, 4.11, 23.23], [-3.237, 7.7, 23.23], [-7.942, 6.982, 23.23], [-12.646, 6.264, 23.23], [-8.069, 9.853, 23.23], [-12.774, 9.135, 23.23], [-12.902, 12.006, 23.23], [-0.821, 6.623, 23.23], [-5.398, 3.034, 23.23], [-5.653, 8.776, 23.23], [-5.525, 5.905, 23.23], [-10.23, 5.187, 23.23], [-10.486, 10.93, 23.23], [-10.358, 8.058, 23.23], [-15.062, 7.341, 23.23], [-0.693, 3.752, 23.23]]}, "notes_on_the_results": {"warnings": ["Relaxed from where they part, the two sides would give 3.23 J/m². The work to part is less, since a side lies lower when it's relaxed as it was first made.", "By PET-MAD's energies of known phases, these two would react, by 0.32 eV an atom. This is their contact before any new phase has grown."]}, "run_times": ["search of a film's placings with PET-MAD (168 atoms): 210 s on 16 vCPUs (AMD EPYC).", "r²SCAN+rVV10 relaxation of a slab, 5 runs (72 to 168 atoms): 72 to 1,101 s each on 16 vCPUs (AMD EPYC)."]}